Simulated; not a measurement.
{"formula": "K2Ni(SO4)2·6H2O", "space_group": "P2_1/c", "property": "Bader charges", "method": {"name": "r²SCAN+U (U = 2.4 eV on Ni), with Bader's analysis of the density", "program": "our DFT code", "known_error": "In our tests on over 100 crystals, our DFT code's and VASP's mean charges of an element differed by 0.01 e in the median, and by about 0.3 e at most, in perchlorates, where our DFT code's match a calculation with all the electrons."}, "notes": ["Sites are numbered by element in the order of the structure's list, and are given only where an element's atoms differ by 0.05 e or more.", "A Bader charge is not an oxidation state: in a salt it's usually smaller, and in an alloy it also counts how the atoms share the space.", "Our own script averages the atoms' charges, and gives any maximum of the density on a bond between two like atoms of a non-metal or metalloid to those atoms.", "The remaining notes are on the crystal's structure and ground state.", "In our tests on oxides of divalent Mn or Ni, the gap in r²SCAN with a U was mostly too narrow, by up to 1.8 eV.", "r²SCAN+U can choose the wrong magnetic order, or give one to a crystal that really has none."], "caution": "The crystal's structure or ground state is in some doubt; see the notes after the results.", "values": {"mean_charges_e": {"K": 0.9, "Ni": 1.41, "H": 0.64, "S": 4.06, "O": -1.36}, "charges_of_unlike_sites_e": {"O1": -1.26, "O2": -1.44, "O3": -1.25, "O4": -1.43, "O5": -1.26, "O6": -1.43, "O7": -1.44}, "mean_basin_volumes_Å3": {"K": 20.7, "Ni": 9.0, "H": 1.7, "S": 3.6, "O": 17.1}}, "structure": {"cell": {"a": 6.13, "b": 12.103, "c": 8.922, "beta": 104.7}, "sites": [["K", "4e", 0.3448, 0.157, 0.6357], ["Ni", "2a", 0, 0, 0], ["H", "4e", 0.0012, 0.6893, 0.6398], ["H", "4e", 0.0728, 0.5992, 0.7691], ["H", "4e", 0.0886, 0.123, 0.2518], ["H", "4e", 0.3182, 0.0863, 0.2174], ["H", "4e", 0.3407, 0.5572, 0.4012], ["H", "4e", 0.3293, 0.6448, 0.5279], ["S", "4e", 0.2768, 0.633, 0.0874], ["O", "4e", 0.0351, 0.1144, 0.8317], ["O", "4e", 0.0536, 0.6713, 0.1047], ["O", "4e", 0.1645, 0.1118, 0.1687], ["O", "4e", 0.2497, 0.5714, 0.9411], ["O", "4e", 0.3016, 0.5664, 0.5005], ["O", "4e", 0.3845, 0.5593, 0.2185], ["O", "4e", 0.4268, 0.7298, 0.0895]], "relaxed_in": "r²SCAN+U (U = 2.4 eV on Ni)", "starting_structure": "a measured one from the Crystallography Open Database"}, "ground_state": {"method": "r²SCAN+U", "program": "our DFT code", "energy_above_hull_meV_per_atom": 0, "magnetic_order": "ferromagnetic", "kind_of_order_is_decided_in_this_method": false}, "notes_on_the_results": {"notes": ["The remaining notes are on the crystal's structure and ground state.", "The magnetic order is undecided, since the lowest states are too close to rank with confidence."]}, "run_times": {"this_property": ["Our DFT code, r²SCAN+U single point with Bader charges (62 atoms, 72 k-points, spin-polarised): 4.2 min on 16 vCPUs (AMD EPYC)."]}}